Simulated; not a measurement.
{"formula": "Tl2Mn3F8", "space_group": "C2/m", "property": "orbital make-up of the electronic states", "method": {"name": "r²SCAN+U (U = 1.7 eV on Mn), with Löwdin's projections of the states", "program": "our DFT code", "known_error": "In our tests on eleven compounds of Cr to Ni, VASP's U, which acts on other orbitals than our DFT code's, gave the d states 1 to 9 points more of the valence edge, in one made the lowest empty state another band's, and moved the d states' centre up by up to 0.4 eV and the anion's p down by up to 0.6 in the five where those were compared, while another choice of orbitals often changes a share by 10 to 60% of itself."}, "notes": ["Our DFT code projects the states on free atoms' orbitals, made orthogonal by Löwdin's method, and our own script averages over energy, so counts and shares are approximate.", "A shell's centre is the mean energy of the middle 80% of its filled states, over all its element's atoms, and its marks are the means around their 10% and 90% points. Its count includes its share of the bonds, so a formally empty shell has one too.", "What a shell has below the lowest energy that is counted, as in the 2s bands of N, O and F, is left out, so its count can be short.", "Energies are from the valence-band top, and states are counted down to −12 eV, or −17 for Tl 6s. A shell may have gaps between its marks, so its centre is a mean and needn't be a level. Weight in a distant band can pull a mark far out, and the centre too.", "The U lowers the filled states of the shell that it acts on and raises the empty ones, so these figures depend on its size.", "The shares of the highest filled and the lowest empty state are means over any states that are degenerate with them. Those within 0.3 eV can differ, since a flatter band nearby can outweigh that state.", "The rest of the states lies in shells that aren't named, such as most elements' outer s, or in no orbital, as between the atoms. At the lowest empty state it is so large that the named shells are a poor description. Most metals' empty p shells aren't projected on, so their neighbours' counts and shares take in part of that weight.", "These states are calculated without spin–orbit coupling, which would split Tl 6p.", "The remaining notes are on the crystal's structure and ground state.", "In our tests on five chlorides and bromides, the gap in r²SCAN with a U was up to 1.5 eV too narrow. We have tested no fluoride, whose gap may be several eV too narrow.", "With spin–orbit coupling a gap in r²SCAN+U is usually too narrow, so it needn't be nearer the real one than the gap without.", "r²SCAN+U can choose the wrong magnetic order, or give one to a crystal that really has none."], "caution": "The crystal's structure or ground state is in some doubt; see the notes after the results.", "structure": {"cell": {"a": 13.099, "b": 6.594, "c": 5.639, "beta": 109.36}, "sites": [["Tl", "4i", 0.2855, 0, 0.8342], ["Mn", "2a", 0, 0, 0], ["Mn", "4h", 0, 0.2573, 0.5], ["F", "4i", 0.0853, 0, 0.4006], ["F", "4i", 0.4023, 0, 0.537], ["F", "8j", 0.0886, 0.2224, 0.884]], "relaxed_in": "r²SCAN+U (U = 1.7 eV on Mn)", "starting_structure": "a calculated one from the Alexandria database"}, "values": {"filled_shells": {"Tl 6s": {"electrons_per_atom": 1.9, "centre_eV": -3.36, "lower_mark_eV": -6.0, "upper_mark_eV": -1.7}, "Tl 6p": {"electrons_per_atom": 0.4, "centre_eV": -4.33, "lower_mark_eV": -5.8, "upper_mark_eV": -1.6}, "Mn 3d": {"electrons_per_atom": 5.1, "centre_eV": -2.06, "lower_mark_eV": -5.3, "upper_mark_eV": -0.4}, "F 2p": {"electrons_per_atom": 5.7, "centre_eV": -4.49, "lower_mark_eV": -5.7, "upper_mark_eV": -2.7}}, "shares_within_0.3_eV_of_the_valence_band_top_percent": {"Mn 3d": 65, "F 2p": 32, "Tl 6s": 1, "Tl 6p": 1, "the rest": 1}, "shares_within_0.3_eV_of_the_conduction_band_bottom_percent": {"Tl 6p": 77, "F 2p": 6, "Mn 3d": 2, "Tl 6s": 1, "the rest": 15}, "shares_of_the_highest_filled_state_percent": {"Mn 3d": 65, "F 2p": 34, "the rest": 1}, "shares_of_the_lowest_empty_state_percent": {"Tl 6p": 55, "F 2p": 3, "Tl 6s": 1, "the rest": 42}, "other_spins_edge_below_the_valence_band_top_eV": 1.63, "other_spins_edge_above_the_conduction_band_bottom_eV": 0.15, "top_and_bottom_have_opposite_spins": false}, "ground_state": {"method": "r²SCAN+U", "program": "our DFT code", "energy_above_hull_meV_per_atom": 56, "magnetic_order": "ferromagnetic", "kind_of_order_is_decided_in_this_method": false}, "notes_on_the_results": {"notes": ["The remaining notes are on the crystal's structure and ground state.", "The magnetic order is undecided, since the lowest states are too close to rank with confidence.", "The gap depends on the order: in r²SCAN+U and on the same k-points, another state, with opposed spins and no net moment, has a gap that is 0.13 eV wider."]}, "run_times": {"this_property": ["Our DFT code, r²SCAN+U single point with density of states (13 atoms, 5×5×5 k-mesh, 1,100-point k-mesh for the density of states, spin-polarised): 1.8 min on 16 vCPUs (Intel Xeon)."]}}